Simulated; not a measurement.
{"formula": "Tl2BaWF8", "space_group": "P-1", "property": "Bader charges", "method": {"name": "r²SCAN+U (U = 3 eV on W), with Bader's analysis of the density", "program": "our DFT code", "known_error": "In our tests on over 100 crystals, our DFT code's and VASP's mean charges of an element differed by 0.01 e in the median, and by about 0.3 e at most, in perchlorates, where our DFT code's match a calculation with all the electrons."}, "notes": ["Sites are numbered by element in the order of the structure's list, and are given only where an element's atoms differ by 0.05 e or more.", "A Bader charge is not an oxidation state: in a salt it's usually smaller, and in an alloy it also counts how the atoms share the space.", "Our own script averages the atoms' charges, and gives any maximum of the density on a bond between two like atoms of a non-metal or metalloid to those atoms.", "The values leave out spin–orbit coupling.", "The remaining notes are on the crystal's structure and ground state.", "The gap in r²SCAN+U may be too narrow, but a U on Mo or W can also open a gap in a crystal that is really a metal.", "The magnetic orders were compared without spin–orbit coupling, which is strong on W, and can change which is lowest.", "r²SCAN+U can choose the wrong magnetic order, or give one to a crystal that really has none."], "values": {"mean_charges_e": {"Tl": 0.88, "Ba": 1.74, "W": 2.74, "F": -0.78}, "charges_of_unlike_sites_e": {"F1": -0.78, "F2": -0.76, "F3": -0.74, "F4": -0.84}, "mean_basin_volumes_Å3": {"Tl": 30.5, "Ba": 25.4, "W": 11.5, "F": 15.4}}, "structure": {"cell": {"a": 4.452, "b": 6.416, "c": 7.983, "alpha": 90.32, "beta": 91.21, "gamma": 95.29}, "sites": [["Tl", "2i", 0.4905, 0.5133, 0.256], ["Ba", "1a", 0, 0, 0], ["W", "1b", 0, 0, 0.5], ["F", "2i", 0.0729, 0.8068, 0.302], ["F", "2i", 0.1059, 0.8239, 0.6904], ["F", "2i", 0.379, 0.1761, 0.5066], ["F", "2i", 0.5129, 0.237, 0.9953]], "relaxed_in": "r²SCAN+U (U = 3 eV on W)", "starting_structure": "a calculated one from the Alexandria database"}, "ground_state": {"method": "r²SCAN+U", "program": "our DFT code", "energy_above_hull_meV_per_atom": 50, "magnetic_order": "antiferromagnetic"}, "notes_on_the_results": {"notes": ["The basins leave out 2% of the cell, where the density is under 0.001 electrons per bohr³."]}, "run_times": {"this_property": ["Our DFT code, r²SCAN+U single point with Bader charges (24 atoms, 100 k-points, spin-polarised): 41 s on 16 vCPUs (AMD EPYC)."]}}